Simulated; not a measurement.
{"formula": "CoCrS3", "space_group": "P2_1/m", "property": "orbital make-up of the electronic states", "method": {"name": "r²SCAN, with Löwdin's projections of the states", "program": "our DFT code", "known_error": "In our tests on 61 crystals, our DFT code and VASP agreed within 0.05 eV on a centre and 1 point on a share nine times in ten, but another choice of orbitals often changes a share by 10 to 60% of itself, and typically moves a centre by 0.1 eV, or by 0.3 for an early metal's d and 0.7 for a metal's p."}, "notes": ["Our DFT code projects the states on free atoms' orbitals, made orthogonal by Löwdin's method, and our own script averages over energy, so counts and shares are approximate.", "A shell's centre is the mean energy of the middle 80% of its filled states, over all its element's atoms, and its marks are the means around their 10% and 90% points. Its count includes its share of the bonds, so a formally empty shell has one too.", "Energies are from the valence-band top, and states are counted down to −12 eV, or −17 for Cr 3d and S 3p. A shell may have gaps between its marks, so its centre is a mean and needn't be a level. Weight in a distant band can pull a mark far out, and the centre too.", "The shares of the highest filled and the lowest empty state are means over any states that are degenerate with them. Those within 0.3 eV can differ, since a flatter band nearby can outweigh that state.", "The rest of the states lies in shells that aren't named, such as most elements' outer s, or in no orbital, as between the atoms. Most metals' empty p shells aren't projected on, so their neighbours' counts and shares take in part of that weight.", "The remaining notes are on the crystal's structure and ground state.", "r²SCAN can choose the wrong magnetic order, or give one to a crystal that really has none."], "caution": "The crystal's structure or ground state is in some doubt; see the notes after the results.", "values": {"filled_shells": {"Co 3d": {"electrons_per_atom": 7.7, "centre_eV": -2.07, "lower_mark_eV": -4.6, "upper_mark_eV": -0.9}, "Cr 3d": {"electrons_per_atom": 4.8, "centre_eV": -2.32, "lower_mark_eV": -5.7, "upper_mark_eV": -0.7}, "S 3p": {"electrons_per_atom": 4.6, "centre_eV": -3.67, "lower_mark_eV": -6.1, "upper_mark_eV": -1.0}}, "shares_within_0.3_eV_of_the_valence_band_top_percent": {"S 3p": 59, "Cr 3d": 29, "Co 3d": 8, "the rest": 4}, "shares_within_0.3_eV_of_the_conduction_band_bottom_percent": {"Co 3d": 42, "S 3p": 30, "Cr 3d": 21, "the rest": 7}, "shares_of_the_highest_filled_state_percent": {"S 3p": 78, "Cr 3d": 16, "Co 3d": 3, "the rest": 2}, "shares_of_the_lowest_empty_state_percent": {"Co 3d": 45, "S 3p": 24, "Cr 3d": 23, "the rest": 8}, "other_spins_edge_below_the_valence_band_top_eV": 0.31, "other_spins_edge_above_the_conduction_band_bottom_eV": 0.31, "top_and_bottom_have_opposite_spins": false}, "structure": {"cell": {"a": 5.876, "b": 3.365, "c": 8.476, "beta": 103.63}, "sites": [["Co", "2e", 0.2352, 0.25, 0.4884], ["Cr", "2e", 0.3565, 0.25, 0.8368], ["S", "2e", 0.5393, 0.25, 0.3567], ["S", "2e", 0.7367, 0.25, 0.0016], ["S", "2e", 0.9747, 0.25, 0.6422]], "relaxed_in": "r²SCAN", "starting_structure": "a calculated one from the Alexandria database"}, "ground_state": {"method": "r²SCAN", "program": "our DFT code", "energy_above_hull_meV_per_atom": 66, "magnetic_order": "ferromagnetic", "kind_of_order_is_decided_in_this_method": false}, "notes_on_the_results": {"notes": ["The remaining notes are on the crystal's structure and ground state.", "The magnetic order is undecided, since the lowest states are too close to rank with confidence.", "The gap depends on the order: in r²SCAN and on the same k-points, another state, with opposed spins and no net moment, has a gap that is 0.27 eV wider.", "Calculated moments can open a gap as narrow as this crystal's in one that is really a metal, as r²SCAN's do in TaSe₂, though a real gap may also be wider."]}, "run_times": {"this_property": ["Our DFT code, r²SCAN single point with density of states (10 atoms, 180 k-points, 1,190-point k-mesh for the density of states, spin-polarised): 41 s on 16 vCPUs (AMD EPYC)."]}}